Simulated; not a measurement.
{"formula": "RhPt9Sn2", "space_group": "P4/mmm", "property": "magnetic moments under pressure", "method": {"name": "r²SCAN, from cells of slightly less and more volume with the shape and atoms relaxed, at 0 K", "program": "dft", "known_error": "In our tests of r²SCAN on three strongly magnetic metals, the net moment's fall with pressure was within 12% of the measured one in two of them, but three times too small in YFe₂, and in 29 crystals whose d ln m/d ln V was 1 or more, another meta-GGA found no magnetic order in half, and typically differed by a factor of two in the rest."}, "notes": ["The values leave out spin–orbit coupling.", "The remaining notes are on the crystal's structure and ground state.", "The magnetic orders were compared without spin–orbit coupling, which is strong on Rh, and can change which is lowest.", "r²SCAN can give a metal moments that are too large, or that the real one lacks, and can choose the wrong order."], "caution": "The crystal's structure or ground state is in some doubt; see the notes after the results.", "values": {"log_moment_slope_with_log_volume": 2.52, "hydrostatic_bulk_modulus_GPa": 229}, "structure": {"cell": {"a": 3.985, "c": 12.022}, "sites": [["Rh", "1a", 0, 0, 0], ["Pt", "1c", 0.5, 0.5, 0], ["Pt", "2e", 0, 0.5, 0.5], ["Pt", "2h", 0.5, 0.5, 0.3314], ["Pt", "4i", 0, 0.5, 0.161], ["Sn", "2g", 0, 0, 0.3284]], "relaxed_in": "r²SCAN", "starting_structure": "a calculated one from the Alexandria database"}, "ground_state": {"method": "r²SCAN", "program": "dft", "energy_above_hull_meV_per_atom": 46, "magnetic_order": "ferromagnetic", "kind_of_order_is_decided_in_this_method": false}, "notes_on_the_results": {"notes": ["With 2% less and more volume (steps of 0.02 in ln V), and the shape and atoms relaxed, in the same magnetic order, the pressure changes by +4.83 and −4.35 GPa, which is a bulk modulus of 229 GPa. Each 1% of volume changes a by 0.31% and c by 0.37%.", "The integral of the spin density's size, which is 0.30 μB per atom, changes by −5.59% when squeezed and by +4.49% when stretched, so d ln m/d ln V is 2.52. The net moment changes by −0.176 and +0.138 μB per formula unit.", "The remaining notes are on the crystal's structure and ground state.", "The magnetic order is undecided, since the lowest states are too close to rank with confidence."]}, "run_times": {"this_property": ["r²SCAN relaxation in a fixed cell, 7 runs (12 atoms, 486 k-points, spin-polarised): from 12 s (2 steps) to 45 s (3 steps) on 16 vCPUs, summing to 3.4 min."]}}